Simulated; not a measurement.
{"formula": "Nb4SiC2As", "space_group": "P-6m2", "property": "orbital make-up of the electronic states", "method": {"name": "r²SCAN, with Löwdin's projections of the states", "program": "our DFT code", "known_error": "In our tests on 61 crystals, our DFT code and VASP agreed within 0.05 eV on a centre and 1 point on a share nine times in ten, but another choice of orbitals often changes a share by 10 to 60% of itself, and typically moves a centre by 0.1 eV, or by 0.3 for an early metal's d and 0.7 for a metal's p."}, "notes": ["Our DFT code projects the states on free atoms' orbitals, made orthogonal by Löwdin's method, and our own script averages over energy, so counts and shares are approximate.", "A shell's centre is the mean energy of the middle 80% of its filled states, over all its element's atoms, and its marks are the means around their 10% and 90% points. Its count includes its share of the bonds, so a formally empty shell has one too.", "Energies are from the Fermi level, and states are counted down to −17 eV. A shell may have gaps between its marks, so its centre is a mean and needn't be a level. Weight in a distant band can pull a mark far out, and the centre too.", "Densities of states are of both spins, and are converged to about 5%, except beside narrow peaks and in dips. Those at the Fermi level are averaged over about 0.1 eV, so beside a steep edge they take in its tail.", "The rest of the states lies in shells that aren't named, such as most elements' outer s, or in no orbital, as between the atoms. Most metals' empty p shells aren't projected on, so their neighbours' counts and shares take in part of that weight."], "structure": {"cell": {"a": 3.298, "c": 12.025}, "sites": [["Nb", "2g", 0, 0, 0.3453], ["Nb", "2h", "1/3", "2/3", 0.1533], ["Si", "1a", 0, 0, 0], ["C", "2i", "2/3", "1/3", 0.2496], ["As", "1d", "1/3", "2/3", 0.5]], "relaxed_in": "r²SCAN", "starting_structure": "a calculated one from the Open Quantum Materials Database"}, "values": {"filled_shells": {"Nb 4d": {"electrons_per_atom": 4.1, "centre_eV": -3.56, "lower_mark_eV": null, "upper_mark_eV": -0.8}, "Si 3p": {"electrons_per_atom": 2.8, "centre_eV": -3.07, "lower_mark_eV": -6.1, "upper_mark_eV": -0.8}, "C 2p": {"electrons_per_atom": 3.2, "centre_eV": -4.62, "lower_mark_eV": -6.0, "upper_mark_eV": -3.0}, "As 4s": {"electrons_per_atom": 1.5, "centre_eV": -11.99, "lower_mark_eV": -13.3, "upper_mark_eV": -8.6}, "As 4p": {"electrons_per_atom": 3.6, "centre_eV": -4.11, "lower_mark_eV": -6.4, "upper_mark_eV": -1.6}}, "states_at_the_fermi_level_per_eV_per_atom": 0.3, "mean_states_per_eV_per_atom_in_ranges_from_the_fermi_level": {"−1.5 to 0 eV": 0.34, "−0.3 to 0 eV": 0.31, "0 to 0.3 eV": 0.33, "0 to 1.5 eV": 0.45}, "shares_at_the_fermi_level_percent": {"Nb 4d": 76, "Si 3p": 9, "C 2p": 7, "As 4p": 5, "As 4s": 1, "the rest": 3}, "states_at_the_fermi_level_per_eV_per_atom_of_its_element": {"Nb 4d": 0.45, "Si 3p": 0.21, "C 2p": 0.079, "As 4s": 0.018, "As 4p": 0.12}}, "ground_state": {"method": "r²SCAN", "program": "our DFT code", "energy_above_hull_meV_per_atom": 40, "magnetic_order": "none"}, "notes_on_the_results": {"notes": ["Part of Nb 4d lies far down, among the s bands, which pull its lower mark down to −8.5 eV, so that isn't given as a value.", "Within 1.5 eV of the Fermi level the density of states, per eV and atom and averaged over about 0.1 eV, is highest (0.77) at the upper end of that range. Within 1.5 eV of the Fermi level it is lowest (0.28) at −1.15 eV."]}, "run_times": {"this_property": ["Our DFT code, r²SCAN single point with density of states (8 atoms, 432 k-points, 3,174-point k-mesh for the density of states): 40 s on 4 vCPUs (AMD EPYC)."]}}